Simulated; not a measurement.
{"formula": "Ba2HfO4", "space_group": "I4/mmm", "property": "point defect", "of": {"defect": "Hf on Ba's site"}, "method": {"name": "HSE06 supercell at one k-point, with the atoms held where r²SCAN left them after a search in PBEsol, and corrected for its size", "program": "VASP 6.6.1, with our DFT code for the band gap and the permittivities, and pydefect 0.10.1 for the correction", "known_error": "This sort of defect wasn't checked systematically, but donors' levels deeper than 0.1 eV were 0.3 eV from measured ones on average, and anion vacancies' 0.5 eV."}, "notes": ["Charges from +2 to 0 were calculated, in a supercell of 63 atoms whose images lie 11.1 Å apart. There, at one mean-value k-point, away from Γ, VASP relaxed nine defect structures with PBEsol, and then, with r²SCAN, the best at each charge that the defect held. A relaxation stops, often at its first step in the second functional, once it is predicted to gain under 4 meV more in the first or 8 meV in the second, and that gain is counted. One that runs out of steps may have up to 50 meV left. The size correction (after Kumagai and Oba) uses a static permittivity of 19 to 34 by axis.", "The remaining notes are on the crystal's structure and ground state.", "The gap in r²SCAN is typically 20 to 30% too narrow, by our tests."], "caution": "Some of these results are doubtful; see the notes after them.", "values": {"host_band_gap_eV": 4.85, "stable_charges": null, "transition_levels": [{"charges": "+2/0", "above_valence_band_eV": null, "below_conduction_band_eV": null}]}, "structure": {"cell": {"a": 4.166, "c": 13.482}, "sites": [["Ba", "4e", 0, 0, 0.3524], ["Hf", "2a", 0, 0, 0], ["O", "4c", 0, 0.5, 0], ["O", "4e", 0, 0, 0.1561]], "relaxed_in": "r²SCAN", "starting_structure": "a calculated one from the Materials Project"}, "ground_state": {"method": "r²SCAN", "program": "our DFT code", "energy_above_hull_meV_per_atom": 0, "magnetic_order": "none"}, "notes_on_the_results": {"notes": ["VASP then ran HSE06 on two of the defect's structures and on the perfect cell, with the atoms held. Those are the states that were stable in r²SCAN or might become so, and the hybrid hasn't tested any other charge. The valence-band top is the perfect cell's highest level, moved by r²SCAN's step from its k-point to the true top, and the gap of 4.9 eV is HSE06's by our DFT code. These values leave out spin–orbit coupling, which hardly changes the ground state's gap.", "As the Fermi level rises through the gap, the defect's charge seems to go from +2 to 0. (+2/0) isn't settled: at a charge of +1, the search for a trapped electron found only one that has at most a quarter of its orbital on any one atom, and whose depth this method can't give. Whatever that state's energy, the charges +2 and 0 cross 4.34 eV above the valence-band top and 0.51 eV below the conduction-band bottom. The charge of 0 may not be stable at all, since the state at a charge of +1 may lie lower. No negative state was found to be stable in the gap.", "Counting from the valence-band top, the study from r²SCAN's energies, in the same gap, has (+2/0) unsettled at 4.38 eV. Not all of that study's levels are settled.", "At a charge of +2, it has 5 O at 1.97 to 2.15 Å, where Ba had 9 O at 2.65 to 2.95 Å (of which 4 O are now 3.38 Å away), and lies 0.3 Å off the site, and 4 O atoms have moved 0.8 Å towards the defect's site. At a charge of 0, it has 4 O at 2.03 to 2.33 Å, where Ba had 9 O at 2.65 to 2.95 Å (of which 5 O are now 3.50 to 4.02 Å away), and lies 1.1 Å off the site.", "Where Hf has a partly filled d or f shell, its levels are less sure, since its structures and spins are r²SCAN's, and a hybrid too can misplace such a shell. No run was made at a negative charge, since the search stops where PBEsol shows no level of the defect's own for more electrons, so such a state isn't ruled out.", "Places off the site weren't searched at a charge of +2, and so small an ion may lie lower at one. Only the nearest neighbours are listed, so longer bonds may be left out.", "HSE06 often makes so wide a gap too narrow, by a few tenths of an eV or, in the widest, by over 2 eV, so levels may lie further from one edge or both than is given, and one just inside the true gap may be missed."]}, "run_times": {"this_property": ["Our DFT code, r²SCAN single point (7 atoms, 72 k-points): 5 s on 4 vCPUs (AMD EPYC).", "Our DFT code, HSE06 single point with band energies (7 atoms, 75 k-points, bands at 6 k-points): 46 s on 16 vCPUs (AMD EPYC).", "Our DFT code, r²SCAN single point with band energies (7 atoms, 147 k-points, bands at 4 k-points): 6 s on 4 vCPUs (AMD EPYC).", "Our DFT code, r²SCAN DFPT Γ-point phonons, permittivity and Born charges with their ground state (7 atoms, 72 k-points, further k-points of its own for the field's response): 35 s on 4 vCPUs (AMD EPYC).", "pydefect, finite-size charge corrections, 15 runs: 2 to 3 s each on 4 vCPUs, summing to 37 s.", "Its runs, timed or not, include those on the perfect crystal, and the semilocal search for the defect's structures."]}}